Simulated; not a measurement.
{"formula": "SnO2", "space_group": "I4/m", "property": "electric field gradients and quadrupole couplings", "method": {"name": "r²SCAN", "program": "dft", "known_error": "In our tests on 74 crystals, 83 quadrupole couplings of various elements lay typically 10% from the measured ones, and within 25% four times in five, though small ones can be far off."}, "notes": ["The gradients are for atoms at rest. Vzz is the tensor's principal value of largest size. A coupling is the size of eQVzz/h, for the isotope's tabulated quadrupole moment Q (Stone, IAEA, INDC(NDS)-0833, 2021). A site's number counts its element's sites in the structure's order.", "Spin–orbit coupling is left out, which can move the gradients at and beside Sn. In our tests it moved some heavy elements' by next to nothing, and Bi's in Bi₂Se₃ by over half.", "The remaining notes are on the crystal's structure and ground state.", "The gap in r²SCAN is typically 20 to 30% too narrow, by our tests."], "structure": {"cell": {"a": 10.655, "c": 3.19}, "sites": [["Sn", "8h", 0.1505, 0.334, 0], ["O", "8h", 0.0412, 0.6599, 0], ["O", "8h", 0.2903, 0.6566, 0]], "relaxed_in": "r²SCAN", "starting_structure": "a calculated one from the Materials Project"}, "values": {"sites": {"Sn": {"Vzz_1e21_V_per_m2": 7.74, "asymmetry": 0.42}, "O1": {"Vzz_1e21_V_per_m2": -10.5, "asymmetry": 0.08, "Vzz_axis": "at right angles to c", "isotope": "17O", "quadrupole_coupling_size_MHz": 6.49, "highest_NQR_line_MHz": 1.94}, "O2": {"Vzz_1e21_V_per_m2": -6.48, "asymmetry": 0.02, "Vzz_axis": "at right angles to c", "isotope": "17O", "quadrupole_coupling_size_MHz": 4.01, "highest_NQR_line_MHz": 1.2}}}, "ground_state": {"method": "r²SCAN", "program": "dft", "energy_above_hull_meV_per_atom": 107, "magnetic_order": "none"}, "notes_on_the_results": {"notes": ["By Löwdin's projections, O1's p orbital along the axis of Vzz holds 1.88 electrons, and the two across it 1.61 each on average; O2's p orbital along the axis of Vzz holds 1.80 electrons, and the two across it 1.62 each on average. These counts move charge from anions to cations, so they compare only between sites with like neighbours, and to about 0.03 electron. In our tests such counts followed large changes of a gradient, but not always those of about 10%.", "The remaining notes are on the crystal's structure and ground state.", "The crystal lies 107 meV per atom above another structure of this formula, one from the Materials Project in space group P4_2/mnm."]}, "run_times": {"this_property": ["r²SCAN single point with electric field gradients (12 atoms, 324 k-points): 23 s on 4 vCPUs (Intel Xeon).", "r²SCAN single point (12 atoms, 324 k-points): 24 s on 4 vCPUs (Intel Xeon).", "Together these used 3.1 vCPU-minutes."]}}